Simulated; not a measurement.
{"material": "amorphous Ge₄₇As₁₆Se₃₇", "nominal_atomic_percent": {"As": 16.0, "Ge": 47.0, "Se": 37.0}, "how_its_cells_were_made": "A learned potential (a NEP) cooled 6 melts of about 100 atoms (starting temperature 1200 K) at 0.7 K/ps, under 0.3 GPa, and another, PET-MAD, annealed them. VASP, in r²SCAN+rVV10 without spin, then relaxed each glass's atoms and volume at 0 K. The melts were cooled under a load, which was chosen to bring six trial glasses near their measured densities. So fast a quench leaves more disorder than a real glass has, and the composition may really crystallise or unmix.", "cell": "Number 1 of 6. One cell's values scatter about the glass's.", "atoms_in_the_cell": {"As": 16, "Ge": 47, "Se": 37}, "structure": {"method": "A learned potential's quench, last relaxed in r²SCAN+rVV10 by our DFT code.", "cubic_cell_side_angstrom": 13.718, "positions_angstrom": {"As": [[8.25, 1.92, 13.25], [9.28, 12.21, 3.44], [7.23, 2.28, 3.96], [9.43, 5.08, 6.53], [9.98, 2.85, 7.36], [5.89, 1.44, 0.16], [8.2, 4.22, 0.6], [3.8, 9.29, 3.87], [4.46, 9.61, 7.84], [11.71, 3.44, 9.03], [13.21, 8.62, 13.43], [6.67, 13.29, 1.52], [1.19, 11.1, 5.87], [1.66, 10.48, 3.51], [4.02, 6.3, 9.44], [11.63, 9.11, 3.39]], "Ge": [[0.62, 8.39, 8.83], [12.68, 3.04, 12.53], [2.0, 2.61, 13.18], [9.51, 0.93, 4.38], [8.41, 4.39, 4.41], [10.53, 1.61, 10.17], [7.22, 11.66, 4.81], [5.57, 1.29, 5.61], [6.29, 3.15, 1.87], [8.08, 2.13, 10.74], [6.04, 1.39, 9.33], [3.22, 8.34, 6.08], [10.94, 10.98, 4.96], [0.04, 12.77, 12.71], [10.53, 5.19, 10.25], [9.97, 7.64, 10.06], [12.53, 0.41, 7.07], [5.99, 7.19, 8.1], [0.13, 4.59, 4.1], [3.68, 13.59, 11.48], [12.11, 8.35, 11.23], [8.77, 8.07, 4.13], [0.88, 10.36, 12.13], [2.23, 0.15, 13.51], [4.05, 12.05, 8.24], [12.96, 12.49, 5.25], [0.19, 8.58, 4.01], [9.28, 13.27, 0.91], [3.13, 12.67, 6.04], [3.6, 4.42, 0.07], [1.85, 1.06, 5.67], [9.42, 10.41, 7.55], [13.33, 5.89, 0.9], [9.55, 9.73, 0.63], [4.65, 6.52, 11.75], [0.76, 7.98, 6.35], [4.41, 12.52, 2.22], [2.52, 4.45, 7.09], [9.88, 3.97, 2.45], [6.22, 11.27, 13.58], [7.31, 5.01, 7.86], [6.49, 12.6, 8.89], [4.69, 11.53, 4.43], [7.27, 7.1, 0.75], [7.48, 8.07, 10.06], [3.0, 8.55, 9.45], [11.93, 10.11, 1.19]], "Se": [[0.85, 3.21, 11.13], [9.03, 11.46, 12.81], [7.39, 13.39, 6.49], [7.64, 9.35, 2.14], [7.03, 6.27, 3.88], [11.61, 5.64, 2.77], [11.73, 2.34, 5.8], [13.56, 6.64, 10.25], [11.17, 4.87, 12.59], [2.82, 3.08, 4.95], [4.11, 6.12, 5.96], [2.82, 6.61, 13.26], [10.95, 13.44, 8.74], [2.32, 12.43, 9.86], [3.67, 11.05, 0.57], [0.05, 3.02, 0.96], [5.78, 3.05, 7.47], [3.06, 9.42, 11.64], [13.22, 10.24, 9.95], [10.63, 8.23, 7.85], [3.15, 0.78, 1.97], [1.18, 6.61, 2.89], [8.02, 10.34, 9.69], [12.79, 12.32, 1.2], [11.47, 1.02, 12.32], [5.89, 12.73, 11.53], [5.52, 4.4, 12.38], [8.12, 4.52, 10.26], [0.17, 5.61, 6.47], [6.25, 8.27, 12.24], [0.88, 1.32, 7.85], [10.73, 1.76, 2.35], [4.41, 4.56, 2.29], [7.53, 9.54, 5.94], [9.57, 7.47, 13.59], [3.95, 1.98, 10.36], [0.22, 0.56, 3.99]]}}, "density": {"method": "The volume that VASP's r²SCAN+rVV10 gave after the learned potential's quench.", "known_error": "It was about 4% under the measured density in 32 chalcogenide glasses and films.", "g_per_cm3": 4.85}, "thermal_conductivity": {"method": "Calculated by the harmonic theory of Allen and Feldman, in r²SCAN+rVV10 without spin, by our plane-wave PAW DFT code. That relaxed the cell's atoms again at its volume, to 0.003 eV/Å, and found its force constants by perturbation theory, at 300 eV and Γ. They were interpolated to 4×4×4 wavevectors, with the long-ranged forces of the Born charges. A mode's diffusivity sums its couplings to the others by the heat flux, and we gave that sum's delta function a Gaussian's standard deviation of 0.45 meV, which is four spacings of the lower half of the modes. The modes have Bose–Einstein statistics, and the structure is frozen at every temperature. Anharmonicity, the long free paths of sound waves, any electrons' heat and a film's interfaces are left out.", "known_error": "It usually reads low, and it failed its check on changes. For about 35 chalcogenide glasses and films at room temperature, it gave a median of about 0.75 of the measured value, and 0.6 to 1.15 for eight in ten. Most bulk selenides read about 0.7, as did Ge₂Sb₂Te₅, the best-measured film, while one laboratory's films and two Te-rich glasses mostly read high. It followed the changes among bulk Ge–Ga–Se glasses, but among like tellurides it did worse than assuming none. Other temperatures are unchecked, and many such glasses soften or crystallise below 600 K.", "at_300_k_w_per_m_k": 0.219, "along_x_y_and_z_at_300_k_w_per_m_k": [0.215, 0.219, 0.223], "by_temperature_w_per_m_k": {"100 K": 0.192, "150 K": 0.207, "200 K": 0.214, "250 K": 0.217, "300 K": 0.219, "400 K": 0.221, "500 K": 0.222, "600 K": 0.222}}, "dielectric_response": {"method": "Perturbation theory in r²SCAN+rVV10 by our DFT code, on one shifted k-point, with the ions' part from the harmonic modes at Γ. One soft mode can dominate that part in a cell.", "known_error": "These weren't checked against measurements, and defect levels in a quenched cell's gap can inflate them. In 99 chalcogenide cells the electronic constant was a median 6% above that of a method in VASP, and the static one 9%. In this cell, the program warned that the k-points may be too few for this response.", "electronic_dielectric_constant": 14.3, "static_dielectric_constant": 24.4, "mean_born_charges_e": {"As": -0.89, "Ge": 1.91, "Se": -2.04}}, "run_times": ["r²SCAN+rVV10 relaxation, perturbation theory with a field and Allen–Feldman sums in our DFT code (100 atoms): 1,000 s on 16 vCPUs (AMD EPYC)."]}